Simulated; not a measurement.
{"reaction": "Mo(NEtMe)6 + NH3 → Mo(NH2)(NEtMe)5 + HNEtMe", "what": "Exchange of NEtMe in hexakis(ethylmethylamido)molybdenum with NH3, in the gas", "ligands": {"NEtMe": "ethylmethylamido", "NH2": "amido"}, "about": "Each species is calculated as one uncharged molecule in vacuum, in its lowest form found, whatever its form in a real solid, liquid or vapour. Molecules are chosen to fill series, and some have never been made.", "series": ["Exchange of X in MoX6 with NH3, in the gas"], "method": {"program": "The DFT code, in Gaussian basis sets, with all electrons and scalar relativity (X2C).", "structures": "Shapes, conformers and spins were searched with the learned potential OrbMol-v2. The lowest few of each spin were then relaxed in PBE0-D3(BJ), which also gave the harmonic vibrations. That used x2c-TZVPPall on C and H, and the energies' basis on other atoms.", "energies": "Single points on those structures, each with a search for lower electronic states, in x2c-TZVPPall (quadruple zeta from K on) with added diffuse functions, and with no counterpoise correction. Open shells are unrestricted, and so is a singlet where that lowers it. Each species has the spin that is lowest in ωB97M-V, which is the main method. ωB97M(2) is a double hybrid.", "thermal_terms": "An ideal gas at 1 bar, of rigid rotors with PBE0-D3(BJ)'s unscaled harmonic vibrations. The entropy of modes under about 100 cm⁻¹ is damped by Grimme's formula. Only one conformer counts, so entropies and free energies of floppy molecules are rough. All the methods share these terms, and the spin–orbit shift.", "charges_and_bond_orders": "Intrinsic charges and spin populations come from the DFT code's own form of intrinsic atomic orbitals, and bond orders are Wiberg–Mayer indices in similar orbitals.", "spin_orbit_coupling": "Its shift is that of self-consistent two-component PBE0, in a triple-zeta basis with spin–orbit core potentials on heavy atoms. A light degenerate radical has its first-order lowering instead, and a free F, Cl or Br atom has its hydride's shift plus that lowering (an atom's from the DFT code's built-in PBE atom)."}, "check_against_measurements": "This reaction counts as unchecked, as the check had too few cases like it. On 30 measured exchange enthalpies (nearly all the mean, per ligand, of replacing all of a centre's halides, methyls or hydrides with HF or water), ωB97M-V is off by a mean of 5 kJ/mol (11%), and passes the marks that were set beforehand.", "check_of_the_search": "Of 139 random reactions that were searched again, with 2.5 times the effort and other random starts, 0 of 263 species and 2 of 32 saddles came out over 4 kJ/mol lower. The largest fall in a barrier was 41 kJ/mol (13%). The reaction enthalpies moved by a mean of 0.1 kJ/mol (0.04%). That leaves out 1 whose repeat hadn't ended.", "products_less_reactants": {"enthalpy_at_298_K_kJ_per_mol": {"ωB97M-V": 1.0, "PBE0-D3(BJ)": -1.3, "r²SCAN-D4": 1.1, "ωB97M(2)": 10.4}, "agreement": "The 4 values leave its sign open, as at least one is within 4 kJ/mol of zero. They span 12 kJ/mol.", "its_parts_kJ_per_mol": {"ωB97M-V electronic energy": 1.9, "spin–orbit shift": 0.0, "PBE0-D3(BJ) zero-point energy": 1.6, "heating to 298 K": -2.5}, "PBE0-D3(BJ)_entropy_at_298_K_J_per_mol_K": 55, "ωB97M-V_Gibbs_energy_at_1_bar_kJ_per_mol": {"298 K": -15, "500 K": -26, "700 K": -37}, "D3(BJ)_dispersion's_part_of_PBE0's_value_kJ_per_mol": 29.9}, "barrier": {"path": "One step, in the reactant's spin, in which one molecule of the co-reactant binds to the centre, and passes a hydrogen to the leaving ligand's donor atom. No other mechanism was searched, and one may be faster. Any complex of the two reactants isn't calculated here. Where a Lewis acid meets a base such as NH3 or H2O, the barrier from their complex can be higher by 100 kJ/mol or more.", "search": "It's the lowest found in 48 tries with the learned potential OrbMol-v2, refined in PBE0-D3(BJ). Only the potential's own saddle, which lies close by, was followed downhill to both sides.", "check_against_measurements": "This kind of step is unchecked, as the check had no such case. A check on 9 measured activation energies (of β-hydride elimination from alkyls of B, Al and Ga, and of the decay of SiH4, Si2H6 and GeH4) missed its marks, as only 5 gave a saddle in PBE0. With ωB97M-V added for such saddles, 9 of the same cases give one, and ωB97M-V is off by a mean of 10 kJ/mol (6.3%), and most on Si2H6, whose saddle lies under its products. Its changes between like molecules are 83% off, and too few are clear for a verdict.", "from_the_separate_reactants_to_the_saddle_without_tunnelling": {"enthalpy_at_298_K_kJ_per_mol": {"ωB97M-V": 256.7, "PBE0-D3(BJ)": 255.5, "r²SCAN-D4": 246.8, "ωB97M(2)": 261.4}, "agreement": "The 4 values agree on its sign. They span 15 kJ/mol, or 6% of ωB97M-V's.", "its_parts_kJ_per_mol": {"ωB97M-V electronic energy": 260.5, "spin–orbit shift": 0.0, "PBE0-D3(BJ) zero-point energy": 5.0, "heating to 298 K": -8.7}, "PBE0-D3(BJ)_entropy_at_298_K_J_per_mol_K": -193, "ωB97M-V_Gibbs_energy_at_1_bar_kJ_per_mol": {"298 K": 314, "500 K": 352, "700 K": 388}, "D3(BJ)_dispersion's_part_of_PBE0's_value_kJ_per_mol": -17.9}, "saddle_in_PBE0-D3(BJ)": {"imaginary_wavenumber_cm⁻¹": 1074, "breaking": [{"bond": "N–H", "length_Å": 1.194, "order": 0.51}, {"bond": "Mo–N", "length_Å": 2.406, "order": 0.35}], "forming": [{"bond": "N–H", "length_Å": 1.345, "order": 0.35}, {"bond": "Mo–N", "length_Å": 2.25, "order": 0.51}], "moving_hydrogen's_intrinsic_charge_e": 0.29, "centre's_intrinsic_charge_e": 1.51, "atoms_Å": "Mo 0.000 0.000 0.000; C 2.603 2.612 1.725; C 1.773 2.470 0.454; N 1.697 1.116 -0.056; C 2.892 0.772 -0.783; H 3.636 2.291 1.574; H 2.186 2.032 2.545; H 2.629 3.663 2.026; H 2.214 3.129 -0.307; H 0.766 2.843 0.636; H 3.069 -0.297 -0.786; H 3.767 1.248 -0.325; H 2.871 1.102 -1.832; C -2.007 3.730 -1.248; C -1.910 2.219 -1.440; N -0.599 1.640 -1.194; C 0.320 2.382 -2.035; H -1.617 4.032 -0.274; H -3.057 4.026 -1.294; H -1.475 4.295 -2.014; H -2.224 1.997 -2.474; H -2.635 1.728 -0.805; H 0.549 3.376 -1.638; H 1.249 1.852 -2.183; H -0.124 2.545 -3.027; C -0.093 -1.353 -4.425; C 0.402 -0.336 -3.401; N 0.732 -0.897 -2.110; C 1.865 -1.794 -2.221; H 0.672 -2.084 -4.692; H -0.959 -1.895 -4.038; H -0.393 -0.845 -5.344; H -0.377 0.410 -3.259; H 1.265 0.201 -3.829; H 2.146 -2.169 -1.235; H 2.747 -1.303 -2.654; H 1.653 -2.671 -2.847; C -0.971 0.010 4.032; C -0.049 0.718 3.046; N -0.588 0.841 1.702; C -1.575 1.899 1.714; H -0.504 -0.009 5.019; H -1.160 -1.019 3.730; H -1.933 0.514 4.134; H 0.899 0.198 3.006; H 0.152 1.727 3.431; H -2.094 1.942 2.675; H -1.095 2.875 1.563; H -2.312 1.752 0.935; C 3.535 -2.037 1.409; C 2.550 -0.923 1.749; N 1.200 -1.147 1.269; C 0.642 -2.241 2.047; H 3.625 -2.174 0.330; H 4.524 -1.781 1.797; H 3.249 -2.993 1.848; H 2.544 -0.823 2.847; H 2.916 0.019 1.366; H 1.043 -3.224 1.760; H -0.439 -2.289 1.963; H 0.892 -2.115 3.109; C -4.119 -0.278 -1.758; C -2.644 -0.614 -1.563; N -2.078 -0.271 -0.273; C -2.830 -0.883 0.787; H -4.334 0.770 -1.543; H -4.767 -0.891 -1.130; H -4.397 -0.471 -2.796; H -2.062 -0.122 -2.338; H -2.543 -1.697 -1.759; H -2.381 -0.670 1.754; H -2.902 -1.986 0.698; H -3.865 -0.521 0.814; N -0.447 -2.163 -0.430; H -0.112 -1.745 -1.497; H 0.220 -2.841 -0.098; H -1.383 -2.511 -0.296"}}, "rates": {"method": "Transition-state theory for this one path, with no tunnelling or recrossing, for a free precursor molecule in 100 Pa of the co-reactant. It's capped where the step or its reverse would outrun the collisions of hard spheres 5 Å across. Where the two bind by over about 90 kJ/mol, most of the precursor can be held as their complex, and reacts more slowly than this. It's the forward rate alone, in the high-pressure limit, so a small molecule at a reactor's pressure can be far slower, and a surface far faster. The rates aren't checked against measurements, and an error of 10 kJ/mol changes one 8-fold at 300 °C. The methods share their entropies, whose error can be tenfold too, and isn't in the spread.", "200 °C": {"log10_of_the_rate_per_s": {"ωB97M-V": -28.3, "PBE0-D3(BJ)": -28.1, "r²SCAN-D4": -27.2, "ωB97M(2)": -28.8}, "spread_across_methods_in_powers_of_ten": 1.6, "in_ωB97M-V": {"set_by": "the saddle", "ΔH_kJ_per_mol": 256, "log10_of_the_prefactor_of_exp(−ΔH/RT)_per_s": 0.0}}, "300 °C": {"log10_of_the_rate_per_s": {"ωB97M-V": -23.2, "PBE0-D3(BJ)": -23.1, "r²SCAN-D4": -22.3, "ωB97M(2)": -23.6}, "spread_across_methods_in_powers_of_ten": 1.3, "in_ωB97M-V": {"set_by": "the saddle", "ΔH_kJ_per_mol": 257, "log10_of_the_prefactor_of_exp(−ΔH/RT)_per_s": 0.2}}, "400 °C": {"log10_of_the_rate_per_s": {"ωB97M-V": -19.6, "PBE0-D3(BJ)": -19.5, "r²SCAN-D4": -18.8, "ωB97M(2)": -19.9}, "spread_across_methods_in_powers_of_ten": 1.1, "in_ωB97M-V": {"set_by": "the saddle", "ΔH_kJ_per_mol": 257, "log10_of_the_prefactor_of_exp(−ΔH/RT)_per_s": 0.4}}}, "species": [{"species": "Mo(NEtMe)6", "name": "hexakis(ethylmethylamido)molybdenum", "formula": "C18H48MoN6", "spin": "singlet", "starts_relaxed": {"by the learned potential": 76, "by DFT, until clearly higher": 2}, "in_PBE0-D3(BJ)": {"bonds_to_the_centre": [{"ligand": "NEtMe", "count": 5, "distances_Å": {"Mo–N": 2.028}, "bond_order": 0.85, "relaxed_force_constant_N_per_m": 246, "ligand's_intrinsic_charge_e": -0.25}, {"ligand": "NEtMe", "count": 1, "distances_Å": {"Mo–N": 2.039}, "bond_order": 0.84, "relaxed_force_constant_N_per_m": 232, "ligand's_intrinsic_charge_e": -0.26}], "angles_degrees": {"N–Mo–N": [88, 89, 90, 91, 92, 178, 179]}, "centre's_charge_e": {"intrinsic": 1.5, "Bader": 2.44}, "dipole_moment_D": 0.08, "highest_filled_level_eV": -5.4, "orbital_gap_eV": 3.7, "zero_point_energy_kJ_per_mol": 1753.8, "entropy_at_298_K_J_per_mol_K": 851, "strongest_harmonic_infrared_bands_[cm⁻¹,km/mol]": [[893, 309], [1021, 559], [2963, 690], [2972, 404], [3053, 275]], "atoms_Å": "Mo 0.000 0.000 0.000; C 3.134 2.024 2.010; C 2.037 2.150 0.958; N 1.776 0.968 0.156; C 2.946 0.650 -0.629; H 4.109 1.803 1.574; H 2.902 1.248 2.740; H 3.225 2.970 2.548; H 2.316 2.976 0.284; H 1.111 2.442 1.446; H 2.735 -0.160 -1.317; H 3.794 0.347 -0.002; H 3.286 1.523 -1.208; C -0.205 3.992 -1.022; C 0.053 2.630 -1.656; N -0.735 1.539 -1.105; C -2.097 1.674 -1.570; H -1.235 4.326 -1.155; H 0.443 4.741 -1.483; H 0.008 3.970 0.046; H 1.107 2.386 -1.551; H -0.148 2.708 -2.736; H -2.170 1.522 -2.659; H -2.750 0.957 -1.085; H -2.496 2.678 -1.378; C 1.587 0.117 -3.802; C 0.339 -0.383 -3.083; N 0.554 -0.903 -1.742; C 1.154 -2.213 -1.855; H 2.012 0.983 -3.296; H 2.359 -0.651 -3.872; H 1.327 0.414 -4.820; H -0.112 -1.175 -3.702; H -0.380 0.430 -3.033; H 1.237 -2.687 -0.885; H 2.160 -2.173 -2.296; H 0.557 -2.860 -2.513; C -0.951 -0.221 3.916; C -0.050 0.624 3.025; N -0.584 0.911 1.706; C -1.522 2.003 1.793; H -0.493 -0.345 4.900; H -1.102 -1.210 3.484; H -1.929 0.240 4.065; H 0.906 0.119 2.922; H 0.153 1.577 3.537; H -2.288 1.820 2.559; H -1.019 2.940 2.077; H -2.026 2.167 0.847; C 3.047 -2.628 1.067; C 2.086 -1.613 1.674; N 0.763 -1.545 1.076; C 0.039 -2.752 1.411; H 3.295 -2.372 0.037; H 3.975 -2.637 1.644; H 2.644 -3.642 1.080; H 1.972 -1.854 2.743; H 2.539 -0.627 1.616; H 0.403 -3.630 0.859; H -1.016 -2.643 1.183; H 0.152 -2.989 2.478; C -2.312 -3.095 -1.217; C -2.326 -1.574 -1.308; N -1.809 -0.895 -0.129; C -2.845 -0.866 0.878; H -2.887 -3.462 -0.365; H -1.293 -3.468 -1.125; H -2.752 -3.524 -2.120; H -3.363 -1.247 -1.480; H -1.755 -1.269 -2.180; H -2.475 -0.439 1.801; H -3.224 -1.873 1.096; H -3.712 -0.279 0.540"}}, {"species": "NH3", "name": "ammonia", "formula": "H3N", "smiles": "N", "spin": "singlet"}, {"species": "Mo(NH2)(NEtMe)5", "name": "amidopentakis(ethylmethylamido)molybdenum", "formula": "C15H42MoN6", "spin": "singlet", "starts_relaxed": {"by the learned potential": 64, "by DFT, until clearly higher": 2}, "in_PBE0-D3(BJ)": {"bonds_to_the_centre": [{"ligand": "NH2", "count": 1, "distances_Å": {"Mo–N": 2.001}, "bond_order": 0.87, "relaxed_force_constant_N_per_m": 274, "ligand's_intrinsic_charge_e": -0.3}, {"ligand": "NEtMe", "count": 3, "distances_Å": {"Mo–N": 2.021}, "bond_order": 0.85, "relaxed_force_constant_N_per_m": 253, "ligand's_intrinsic_charge_e": -0.25}, {"ligand": "NEtMe", "count": 1, "distances_Å": {"Mo–N": 2.007}, "bond_order": 0.88, "relaxed_force_constant_N_per_m": 265, "ligand's_intrinsic_charge_e": -0.24}, {"ligand": "NEtMe", "count": 1, "distances_Å": {"Mo–N": 2.033}, "bond_order": 0.85, "relaxed_force_constant_N_per_m": 236, "ligand's_intrinsic_charge_e": -0.26}], "angles_degrees": {"N–Mo–N": [86, 87, 88, 89, 90, 91, 92, 95, 173, 177, 179]}, "centre's_charge_e": {"intrinsic": 1.52, "Bader": 2.47}, "dipole_moment_D": 0.07, "highest_filled_level_eV": -5.38, "orbital_gap_eV": 3.71, "zero_point_energy_kJ_per_mol": 1528.2, "entropy_at_298_K_J_per_mol_K": 790, "strongest_harmonic_infrared_bands_[cm⁻¹,km/mol]": [[579, 272], [896, 231], [1021, 388], [2969, 525], [2977, 434]], "atoms_Å": "Mo 0.000 0.000 0.000; N 1.908 0.258 0.545; H 2.241 0.976 1.171; H 2.680 -0.308 0.222; C 0.583 1.952 3.442; C -0.629 1.530 2.620; N -0.435 1.581 1.183; C -0.450 2.958 0.750; H 1.421 1.275 3.269; H 0.344 1.921 4.508; H 0.905 2.967 3.206; H -1.474 2.184 2.885; H -0.910 0.517 2.897; H -0.462 3.022 -0.333; H -1.336 3.474 1.147; H 0.424 3.523 1.102; C -3.725 1.511 -0.447; C -3.049 0.322 0.222; N -1.927 -0.239 -0.509; C -2.393 -1.076 -1.589; H -4.592 1.824 0.139; H -3.039 2.356 -0.513; H -4.077 1.273 -1.453; H -2.702 0.630 1.206; H -3.799 -0.468 0.377; H -2.992 -1.918 -1.209; H -1.555 -1.483 -2.147; H -3.037 -0.525 -2.287; C 0.117 -3.977 -0.959; C 1.074 -2.847 -0.595; N 0.672 -1.553 -1.120; C 1.047 -1.489 -2.514; H 0.035 -4.114 -2.038; H 0.466 -4.920 -0.532; H -0.879 -3.771 -0.569; H 1.154 -2.787 0.487; H 2.077 -3.098 -0.974; H 0.568 -0.653 -3.015; H 0.764 -2.407 -3.043; H 2.136 -1.384 -2.639; C 2.014 2.985 -1.686; C 1.599 1.583 -2.105; N 0.290 1.179 -1.608; C -0.724 1.673 -2.509; H 2.129 3.038 -0.603; H 2.970 3.244 -2.145; H 1.284 3.738 -1.990; H 1.598 1.524 -3.203; H 2.347 0.879 -1.748; H -0.634 2.757 -2.661; H -0.630 1.215 -3.506; H -1.716 1.466 -2.125; C -2.252 -1.927 2.984; C -1.428 -2.162 1.722; N -0.284 -1.283 1.552; C 0.684 -1.565 2.590; H -2.669 -0.919 3.001; H -1.667 -2.070 3.893; H -3.083 -2.635 3.013; H -2.073 -2.066 0.854; H -1.070 -3.203 1.741; H 1.642 -1.117 2.339; H 0.816 -2.649 2.723; H 0.374 -1.170 3.566"}}, {"species": "HNEtMe", "name": "ethylmethylamine", "formula": "C3H9N", "smiles": "CCNC", "spin": "singlet"}], "run_times": ["search over shapes, conformers and spins, with the learned potential OrbMol-v2, 4 runs (4 to 73 atoms): 11 to 2,670 s each on 4 vCPUs (AMD EPYC).", "PBE0-D3(BJ) relaxations and vibrations, in the DFT code (73 atoms): 150 s on one H200.", "single points in four functionals, with PBE0's charges and bond orders, in the DFT code, 2 runs (73 to 77 atoms): 81 to 106 s each on one H200.", "PBE0-D3(BJ) relaxations and vibrations, in the DFT code, 2 runs (4 to 13 atoms): 7 to 25 s each on 4 vCPUs (AMD EPYC).", "single points in four functionals, with PBE0's charges and bond orders, in the DFT code, 2 runs (4 to 13 atoms): 15 to 39 s each on 4 vCPUs (AMD EPYC).", "PBE0-D3(BJ) relaxations and vibrations, in the DFT code (64 atoms): 2,267 s on 32 vCPUs (AMD EPYC).", "single points in four functionals, with PBE0's charges and bond orders, in the DFT code (64 atoms): 1,039 s on 32 vCPUs (AMD EPYC).", "PBE0 single points without and with spin–orbit coupling, in the DFT code, 3 runs (64 to 77 atoms): 64 to 113 s each on 32 vCPUs (AMD EPYC).", "PBE0 single points without and with spin–orbit coupling, in the DFT code, 2 runs (4 to 13 atoms): 3 to 6 s each on 4 vCPUs (AMD EPYC).", "search for the saddle point, with the learned potential OrbMol-v2 (77 atoms): 14,103 s on 4 vCPUs (AMD EPYC).", "PBE0-D3(BJ) saddle search and vibrations, in the DFT code (77 atoms): 97 s on one H200."]}